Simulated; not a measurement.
{"formula": "Hf3O3N2", "space_group": "Cm", "property": "dielectric response", "method": {"name": "r²SCAN perturbation theory, at 0 K", "program": "dft", "known_error": "In our tests against measurements, in r²SCAN, electronic permittivities over 5, in transition metals' compounds, were typically 16% too high (12 crystals), and static ones under 20 in those compounds were 13% off (10, mostly measured at room temperature)."}, "notes": ["The indices and the reflectance, at normal incidence, hold well below the gap and above the vibrations, and the polarisability is by Clausius and Mossotti's relation. A single permittivity is a mean over directions, and the single index and the reflectance follow from the mean electronic permittivity. The principal indices are listed lowest first, and the birefringence is their spread.", "Tensors have x along a and y in the plane of a and b, and a Born tensor is that of the atom at its site's listed position, with a row for each direction of the field. An element's sites are numbered in the structure's order.", "The listed frequencies are harmonic, at Γ and transverse, with each degenerate set given once. Stability away from Γ wasn't calculated.", "The static permittivity is for a cell that keeps its shape, so it leaves out any part from a piezoelectric strain.", "The values leave out spin–orbit coupling.", "The remaining notes are on the crystal's structure and ground state.", "The gap in r²SCAN is typically 20 to 30% too narrow, by our tests."], "caution": "Some of these results are doubtful; see the notes after them.", "values": {"static_permittivity": 16.5, "electronic_permittivity": 5.02, "ionic_permittivity": 11.5, "refractive_index": 2.24, "principal_refractive_indices": [2.2, 2.261, 2.262], "birefringence": 0.062, "reflectance_below_the_gap": 0.147, "electronic_polarisability_Å3_per_formula_unit": 15.3, "static_permittivity_tensor": [[13.5, 0, -0.5], [0, 14.2, 0], [-0.5, 0, 21.9]], "electronic_permittivity_tensor": [[4.93, 0, -0.13], [0, 5.12, 0], [-0.13, 0, 5.03]], "born_charges_e": [{"site": "Hf1", "mean": 4.88, "tensor": [[6.09, 0, -0.11], [0, 4.46, 0], [-0.44, 0, 4.09]]}, {"site": "Hf2", "mean": 4.81, "tensor": [[4.91, 0, -0.08], [0, 5.45, 0], [0.38, 0, 4.08]]}, {"site": "Hf3", "mean": 5.15, "tensor": [[3.95, 0, -0.28], [0, 4.57, 0], [-0.11, 0, 6.94]]}, {"site": "Hf4", "mean": 5.19, "tensor": [[4.59, 0, -0.48], [0, 4.23, 0], [-1.03, 0, 6.75]]}, {"site": "Hf5", "mean": 4.8, "tensor": [[4.86, 0, -0.16], [0, 5.39, 0], [0.17, 0, 4.16]]}, {"site": "Hf6", "mean": 4.62, "tensor": [[4.78, 0, 0.62], [0, 4.88, 0], [0.67, 0, 4.19]]}, {"site": "O1", "mean": -2.63, "tensor": [[-1.65, 0, -0.32], [0, -3.52, 0], [-0.03, 0, -2.73]]}, {"site": "O2", "mean": -2.71, "tensor": [[-2.37, 0, -0.28], [0, -3.74, 0], [-0.09, 0, -2.03]]}, {"site": "O3", "mean": -2.77, "tensor": [[-1.39, 0, 0.04], [0, -3.98, 0], [0.03, 0, -2.96]]}, {"site": "O4", "mean": -2.63, "tensor": [[-3.87, 0, -0.42], [0, -0.84, 0], [-0.87, 0, -3.18]]}, {"site": "O5", "mean": -2.54, "tensor": [[-3.76, 0, 0.63], [0, -0.82, 0], [1.0, 0, -3.03]]}, {"site": "O6", "mean": -2.62, "tensor": [[-3.96, 0, -0.22], [0, -0.9, 0], [-0.89, 0, -2.99]]}, {"site": "N1", "mean": -3.36, "tensor": [[-2.69, 0, 0.08], [0, -4.36, 0], [-0.22, 0, -3.04]]}, {"site": "N2", "mean": -3.4, "tensor": [[-2.26, 0, 0.2], [0, -4.8, 0], [0.1, 0, -3.14]]}, {"site": "N3", "mean": -3.46, "tensor": [[-2.43, 0, 0.25], [0, -4.85, 0], [0.11, 0, -3.1]]}, {"site": "N4", "mean": -3.33, "tensor": [[-4.8, 0, 0.53], [0, -1.17, 0], [1.19, 0, -4.01]]}], "infrared_active_frequencies_cm-1": [86, 87, 91, 103, 120, 124, 133, 140, 144, 148, 166, 171, 175, 200, 204, 220, 238, 244, 270, 276, 315, 325, 343, 380, 399, 420, 452, 456, 477, 487, 499, 522, 535, 548, 553, 556, 584, 615, 631, 657, 681, 687, 729, 741, 822], "permittivity_that_each_adds": [0.0, 0.19, 0.0, 0.03, 0.0, 0.02, 0.0, 0.05, 0.0, 0.01, 0.01, 0.09, 0.0, 0.0, 0.19, 0.07, 0.02, 0.04, 0.24, 3.55, 0.84, 0.12, 0.32, 1.25, 0.34, 0.05, 2.35, 0.16, 0.04, 0.25, 0.19, 0.51, 0.07, 0.03, 0.07, 0.0, 0.03, 0.13, 0.01, 0.04, 0.01, 0.01, 0.0, 0.08, 0.07], "other_optical_frequencies_cm-1": [], "highest_polar_longitudinal_frequency_cm-1": 865}, "structure": {"cell": {"a": 10.568, "b": 3.988, "c": 10.609, "beta": 90.64}, "sites": [["Hf", "2a", 0, 0, 0], ["Hf", "2a", 0.0063, 0, 0.3844], ["Hf", "2a", 0.055, 0, 0.6908], ["Hf", "2a", 0.6798, 0, 0.1912], ["Hf", "2a", 0.7188, 0, 0.4992], ["Hf", "2a", 0.7263, 0, 0.8844], ["O", "2a", 0.1095, 0, 0.1823], ["O", "2a", 0.5532, 0, 0.0202], ["O", "2a", 0.6149, 0, 0.6883], ["O", "2a", 0.8179, 0, 0.3276], ["O", "2a", 0.9054, 0, 0.8198], ["O", "2a", 0.9073, 0, 0.5551], ["N", "2a", 0.1588, 0, 0.8652], ["N", "2a", 0.1623, 0, 0.5205], ["N", "2a", 0.5637, 0, 0.3606], ["N", "2a", 0.8168, 0, 0.0552]], "relaxed_in": "r²SCAN", "starting_structure": "a calculated one from the Alexandria database"}, "ground_state": {"method": "r²SCAN", "program": "dft", "energy_above_hull_meV_per_atom": 58, "magnetic_order": "none"}, "notes_on_the_results": {"notes": ["The k-mesh may be coarse for the vibrations. It wasn't refined further, since a small error in their forces would change the static permittivity by under 4%.", "Of the 11.5 that the ions add to the mean permittivity, 3.55 comes from the vibration at 276 cm⁻¹ (kinetic energy 68% O, 19% N and 13% Hf), 2.35 from that at 452 cm⁻¹ (69% O and 24% N) and 1.25 from that at 380 cm⁻¹ (66% O and 26% N). The lowest vibration that adds 0.1 or more is at 87 cm⁻¹ (90% Hf), and adds 0.19. The polar vibrations' mean frequency, weighted by what each adds and taken over inverse squares, is 293 cm⁻¹.", "The lowest optical vibration's kinetic energy is 89% Hf, and the highest one's 85% N and 14% O.", "The remaining notes are on the crystal's structure and ground state.", "The crystal lies 58 meV per atom above another structure of this formula, one from our own calculations in space group Cmc2_1."]}, "run_times": {"this_property": ["r²SCAN DFPT Γ-point phonons, permittivity and Born charges with their ground state (16 atoms, 48 k-points, further k-points of its own for the field's response): 94 s on 16 vCPUs (Intel Xeon)."]}}